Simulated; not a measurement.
{"material": "NbSn₂ on 4H-SiC(0001)", "family": "contacts to silicon carbide", "design": {"semiconductor": "4H-SiC", "face": "(0001)", "contact": "NbSn2"}, "name": "NbSn₂ on 4H-SiC(0001)", "semiconductor": "4H-SiC", "semiconductor_face": "(0001)", "contact": "NbSn2", "contact_structure": "relaxed from COD 1528219", "contact_space_group": "Fddd", "spin": "none, so any magnetic order is left out", "terminating_element": null, "segregated_element": null, "method": "Periodic cells of alternating semiconductor and contact, each with two interfaces and its own orientation of the contact, which takes the strain. The learned potential PET-MAD chose each cell's endings and arrangement. Our DFT code then relaxed all but the semiconductor's middle in r²SCAN (PAW, 480 eV). A barrier joins r²SCAN's Fermi level to the bulk's HSE06 band edges through the electrostatic potential in that middle, with spin–orbit coupling in the valence edge. It is the named face's, and the interface energy is the mean of that face's and the opposite one's. The interface energy is against the bulk semiconductor and the strained contact, whose strain energy is the learned potential's, at the chemical potentials given, which are in the middle of any range that is left free, and against the pure element for any added atoms. That with no reservoir has each cell at the potentials that favour it least, of those that the two crystals allow. A relaxation has settled once its forces are under 0.12 eV/Å and the next step promises under 0.03 eV, or once they are under 0.35 eV/Å and two steps have gained under 0.03 eV.", "check_against_measurements": {"summary": "This method failed its comparison with measurements on such contacts. Against 8 published barriers of cleanly laid or reacted contacts on bare 6H-SiC, it was 0.39 eV off (root mean square), and 0.18 eV too high on average. Seven more, on oxygen-covered 3C-SiC, were 0.71 eV too low. Over all 15, the difference between two contacts was 0.51 eV off, which is worse than the 0.41 eV of predicting none, and had the right sign in only 12 of 23 pairs that differ by 0.2 eV or more. Most compounds, and interface energies, are unchecked. The calculated gaps are 0.11 to 0.14 eV under the measured ones in Hara's thesis (Kyoto University). So these values are this method's, and aren't known to be a real contact's.", "properties": {}}, "notes": ["with one cell, the barrier is that of the arrangement found, and another search could give a different one", "on this polar face the barrier is rough, as the potential's slope in the semiconductor's middle is followed in a straight line to the face", "every interface is clean and at 0 K; the search lets the outer 3 to 4 Å of each crystal mix, which for a reactive metal can take up most or all of the contact, as that may be only 11 Å thick", "the search is short and can miss the lowest arrangement, and the barriers have no image lowering or band bending", "the k-mesh is shifted to leave out the zone's centre, so states at a band's very edge aren't sampled; a negative barrier means that the Fermi level lies in the band, and its size is rough", "VASP supplied the band edges' small steps from the k-mesh to the true extrema, and the spin–orbit shift", "the search could add or remove outer atoms, so the element that meets the contact needn't be the one that usually ends this face"], "electron_barrier_eV": 0.63, "hole_barrier_eV": 2.5, "hse06_band_gap_eV": 3.14, "interface_energy_J_per_m2": 1.6, "interface_energy_with_no_reservoir_J_per_m2": 1.98, "values_are": "means over the cells", "cells_without_a_result": 0, "barrier_standard_error_eV": 0.27, "barrier_standard_error_is": "from the 0.27 eV by which such a contact's cells usually scatter", "chemical_potentials_against_the_elements_eV": {"Si": -0.36, "C": -0.36, "Nb": -0.3, "Sn": -0.15}, "cells": [{"contact_face": "(001)", "contact_strains_percent": [-6.5, -6.6], "area_angstrom2": 24.6, "formula": "C24Nb8Si26Sn13", "electron_barrier_eV": 0.63, "hole_barrier_eV": 2.5, "interface_energy_J_per_m2": 1.6, "rough_electron_barrier_at_the_opposite_face_eV": 2.34, "k_mesh": [6, 6, 1], "largest_force_eV_per_angstrom": 0.058, "relaxation_settled": true, "thickest_mixed_layer_angstrom": 0.0, "contact_atoms": 21, "contact_atoms_over_3.6_angstrom_from_the_semiconductors": 14, "structure_from_the_learned_potential": {"lattice_angstrom": [[0.0, 5.327, 0.0], [-4.614, -2.664, 0.0], [-1.361, -0.49, 39.235]], "species": ["Sn", "Nb", "Nb", "Sn", "Si", "Si", "C", "C", "C", "Si", "Si", "Si", "C", "C", "C", "Si", "Si", "Si", "C", "C", "C", "Si", "Si", "Si", "C", "C", "C", "Si", "Si", "Si", "C", "C", "C", "Si", "Si", "Si", "C", "C", "C", "Si", "Si", "Si", "C", "C", "C", "Si", "Si", "Si", "C", "C", "C", "Si", "Si", "Si", "Nb", "Nb", "Sn", "Sn", "Sn", "Sn", "Nb", "Nb", "Sn", "Sn", "Sn", "Sn", "Nb", "Nb", "Sn", "Sn", "Sn"], "cartesian_positions_angstrom": [[-0.766, 0.439, -12.725], [-3.063, -0.913, -11.647], [-0.744, 3.104, -11.675], [-3.041, 1.754, -10.229], [-0.145, 1.469, -9.694], [-1.357, -0.611, -9.692], [-3.072, 1.77, -7.905], [-1.54, 4.444, -7.839], [-0.007, 1.771, -7.841], [-4.598, 0.891, -7.271], [-3.072, 3.532, -7.271], [-1.555, 0.896, -7.225], [-1.542, 0.89, -5.335], [-3.073, -1.782, -5.358], [-4.609, 0.887, -5.359], [-4.609, -0.888, -4.731], [-1.537, 4.435, -4.732], [-3.078, 1.776, -4.725], [-4.614, -0.888, -2.836], [-1.538, 4.44, -2.836], [-3.076, 1.776, -2.836], [-3.076, 0.0, -2.205], [0.0, 0.0, -2.205], [-1.538, 2.664, -2.205], [-3.076, 0.0, -0.312], [0.0, 0.0, -0.312], [-1.538, 2.664, -0.312], [-4.614, -0.888, 0.312], [-1.538, 4.44, 0.312], [-3.076, 1.776, 0.312], [-4.614, -0.888, 2.199], [-1.538, 4.44, 2.199], [-3.076, 1.776, 2.199], [-1.538, 0.888, 2.83], [-3.076, -1.776, 2.83], [-4.614, 0.888, 2.83], [-1.536, 0.889, 4.733], [-3.077, -1.775, 4.733], [-4.614, 0.891, 4.733], [-4.614, -0.883, 5.347], [-1.541, 4.439, 5.346], [-3.073, 1.776, 5.345], [-3.07, 1.774, 7.247], [-1.542, 4.438, 7.248], [-4.613, -0.88, 7.25], [-4.612, 2.665, 7.848], [-1.539, 2.665, 7.873], [-3.075, 0.003, 7.875], [-4.614, 2.67, 9.738], [-1.54, 2.665, 9.798], [-3.081, 0.007, 9.795], [-4.618, -0.898, 10.375], [-1.516, 4.451, 10.371], [-3.098, 1.792, 10.387], [-2.995, -0.067, 12.326], [-1.632, 2.663, 12.393], [-4.624, -2.459, 12.953], [-2.877, 1.177, 14.942], [-1.454, 3.787, 15.061], [0.169, 1.27, 16.684], [0.198, 3.939, 17.468], [-2.121, -0.075, 17.516], [-2.106, 2.592, 18.56], [-3.647, -0.058, 20.019], [-0.581, -0.064, 20.021], [-2.112, 2.602, 21.557], [0.194, 1.271, 22.503], [0.196, 3.934, 22.563], [-2.111, -0.062, 23.525], [-0.558, 2.62, 25.056], [-3.66, 2.582, 25.059]]}, "structure_relaxed_in_r2scan": {"lattice_angstrom": [[0.0, 5.327, 0.0], [-4.614, -2.664, 0.0], [-1.383, -0.503, 39.315]], "species": ["Sn", "Nb", "Nb", "Sn", "Si", "Si", "C", "C", "C", "Si", "Si", "Si", "C", "C", "C", "Si", "Si", "Si", "C", "C", "C", "Si", "Si", "Si", "C", "C", "C", "Si", "Si", "Si", "C", "C", "C", "Si", "Si", "Si", "C", "C", "C", "Si", "Si", "Si", "C", "C", "C", "Si", "Si", "Si", "C", "C", "C", "Si", "Si", "Si", "Nb", "Nb", "Sn", "Sn", "Sn", "Sn", "Nb", "Nb", "Sn", "Sn", "Sn", "Sn", "Nb", "Nb", "Sn", "Sn", "Sn"], "cartesian_positions_angstrom": [[-0.8, 0.46, -12.709], [-3.08, -0.938, -11.639], [-0.731, 3.133, -11.679], [-3.04, 1.755, -10.208], [-0.149, 1.486, -9.694], [-1.385, -0.606, -9.694], [-3.069, 1.772, -7.891], [-1.538, 4.444, -7.846], [-0.006, 1.773, -7.845], [-4.599, 0.892, -7.267], [-3.073, 3.536, -7.267], [-1.552, 0.895, -7.222], [-1.542, 0.889, -5.332], [-3.075, -1.78, -5.354], [-4.61, 0.888, -5.355], [-4.611, -0.887, -4.733], [-1.538, 4.435, -4.733], [-3.078, 1.777, -4.728], [-4.614, -0.888, -2.836], [-1.538, 4.44, -2.836], [-3.076, 1.776, -2.836], [-3.076, 0.0, -2.205], [0.0, 0.0, -2.205], [-1.538, 2.664, -2.205], [-3.076, 0.0, -0.312], [0.0, 0.0, -0.312], [-1.538, 2.664, -0.312], [-4.614, -0.888, 0.312], [-1.538, 4.44, 0.312], [-3.076, 1.776, 0.312], [-4.614, -0.888, 2.199], [-1.538, 4.44, 2.199], [-3.076, 1.776, 2.199], [-1.538, 0.888, 2.83], [-3.076, -1.776, 2.83], [-4.614, 0.888, 2.83], [-1.532, 0.893, 4.73], [-3.071, -1.771, 4.73], [-4.609, 0.895, 4.731], [-4.608, -0.88, 5.343], [-1.534, 4.445, 5.344], [-3.068, 1.781, 5.344], [-3.061, 1.786, 7.241], [-1.532, 4.449, 7.241], [-4.604, -0.875, 7.241], [-4.602, 2.674, 7.853], [-1.525, 2.677, 7.864], [-3.067, 0.013, 7.865], [-4.596, 2.68, 9.733], [-1.514, 2.685, 9.772], [-3.062, 0.023, 9.776], [-4.596, -0.89, 10.392], [-1.503, 4.472, 10.392], [-3.07, 1.817, 10.402], [-3.0, -0.051, 12.382], [-1.594, 2.674, 12.403], [-4.613, -2.484, 12.936], [-2.952, 1.101, 14.978], [-1.533, 3.716, 15.099], [0.104, 1.251, 16.734], [0.161, 3.916, 17.443], [-2.166, -0.119, 17.603], [-2.136, 2.553, 18.602], [-3.681, -0.091, 20.072], [-0.624, -0.091, 20.068], [-2.147, 2.577, 21.575], [0.162, 1.248, 22.553], [0.159, 3.912, 22.603], [-2.146, -0.082, 23.593], [-0.602, 2.583, 25.12], [-3.668, 2.586, 25.122]]}}], "notes_on_the_results": {"notes": ["the search could add or remove atoms at the chemical potentials given, as if from a reservoir, and the interface energy includes what that gained; had the two crystals been their only source, with pure elements left over, the same cells would give 1.98 J/m², or less if those elements reacted in turn"]}, "run_times": ["structure search with the learned potential PET-MAD (71 atoms): 523 s on 16 vCPUs (AMD EPYC).", "r²SCAN relaxation in our DFT code (71 atoms): 66 s on 16 vCPUs (AMD EPYC).", "r²SCAN single point in our DFT code (71 atoms): 187 s on 16 vCPUs (Intel Xeon)."]}